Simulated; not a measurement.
{"formula": "CaMnOS", "space_group": "P6_3mc", "property": "Bader charges", "method": {"name": "r²SCAN, with Bader's analysis of the density", "program": "our DFT code", "known_error": "In our tests on over 100 crystals, our DFT code's and VASP's mean charges of an element differed by 0.01 e in the median, and by about 0.3 e at most, in perchlorates, where our DFT code's match a calculation with all the electrons."}, "notes": ["A Bader charge is not an oxidation state: in a salt it's usually smaller, and in an alloy it also counts how the atoms share the space.", "Our own script averages the atoms' charges, and gives any maximum of the density on a bond between two like atoms of a non-metal or metalloid to those atoms.", "The remaining notes are on the crystal's structure and ground state.", "r²SCAN can choose the wrong magnetic order, or give one to a crystal that really has none."], "caution": "The crystal's structure or ground state is in some doubt; see the notes after the results.", "structure": {"cell": {"a": 3.767, "c": 11.571}, "sites": [["Ca", "2b", "1/3", "2/3", 0], ["Mn", "2a", 0, 0, 0.2322], ["O", "2a", 0, 0, 0.0656], ["S", "2b", "1/3", "2/3", 0.3215]], "relaxed_in": "r²SCAN", "starting_structure": "a calculated one from the Open Quantum Materials Database"}, "values": {"mean_charges_e": {"Ca": 1.56, "Mn": 1.23, "O": -1.44, "S": -1.35}, "mean_basin_volumes_Å3": {"Ca": 12.8, "Mn": 13.1, "O": 17.7, "S": 27.5}}, "ground_state": {"method": "r²SCAN", "program": "our DFT code", "energy_above_hull_meV_per_atom": 0, "magnetic_order": "antiferromagnetic"}, "notes_on_the_results": {"notes": ["The remaining notes are on the crystal's structure and ground state.", "A non-collinear magnetic order, of which none was calculated, is likely to be lower.", "In its magnetic order, a distortion shifts atoms by up to 0.03 Å, which is averaged out in the structure that is given.", "Without a U, the gap in r²SCAN of a compound with moments on an open d shell can be several times too narrow."]}, "run_times": {"this_property": ["Our DFT code, r²SCAN single point with Bader charges (32 atoms, 144 k-points, spin-polarised): 2.0 min on 16 vCPUs (Intel Xeon)."]}}